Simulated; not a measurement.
{"formula": "SrWO4", "space_group": "I4_1/a", "property": "phonon-limited carrier mobility", "of": {"carriers": "holes"}, "method": {"name": "Iterated Boltzmann equation with all phonons and electron–phonon matrix elements in PBEsol at the structure given, dipoles and quadrupoles included, on bands that our own script fitted to HSE06's, with spin–orbit coupling in the bands but not in the permittivities", "program": "ABINIT 10.8.3, and our DFT code for HSE06's bands"}, "notes": ["The conductivity mass is the harmonic mean over three axes.", "Values without an axis are means over directions.", "The acoustic phonons' share is that of the resistivity's mean over directions, on the coarser mesh of wavevectors.", "The remaining notes are on the crystal's structure and ground state.", "In a wide-gap oxide of Ti, V, Nb, Ta, Mo or W, the gap in r²SCAN is typically 0 to 15% below the measured edge of absorption, by our tests."], "caution": "Some of these results are doubtful; see the notes after them.", "structure": {"origin_choice": 2, "cell": {"a": 5.431, "c": 11.936}, "sites": [["Sr", "4a", 0, 0.25, 0.125], ["W", "4b", 0, 0.25, 0.625], ["O", "16f", 0.1411, 0.015, 0.7076]], "relaxed_in": "r²SCAN", "starting_structure": "a calculated one from the Materials Project"}, "values": {"drift_mobility_300K_cm2_per_V_s": 2.2, "drift_mobility_by_axis_300K_cm2_per_V_s": {"a": 2.8, "c": 1.1}, "weighted_mobility_300K_cm2_per_V_s": 16, "diffusion_coefficient_300K_cm2_per_s": 0.057, "momentum_relaxation_time_300K_fs": 4.7, "acoustic_branches_share_of_resistance_to_nearest_5_percent": 0, "conductivity_mass_300K_in_electron_masses": 3.7, "conductivity_mass_by_axis_300K_in_electron_masses": {"a": 2.8, "c": 10}, "density_of_states_mass_of_all_valleys_300K_in_electron_masses": 3.7, "effective_density_of_states_300K_1e19_per_cm3": 18, "modelled_seebeck_coefficient_at_1e18_per_cm3_300K_microvolt_per_K": 630, "modelled_highest_power_factor_300K_microwatt_per_cm_K2": null, "electronic_permittivity": 3.2, "static_permittivity": 9.3, "highest_phonon_energy_meV": 114}, "measured": ["The measured static permittivity is 8.6, by microwave measurement, on a dense ceramic (Cheng et al., Journal of Alloys and Compounds, 2013).", "A static permittivity can change greatly with temperature where a phonon is soft."], "ground_state": {"method": "r²SCAN", "program": "our DFT code", "energy_above_hull_meV_per_atom": 0, "magnetic_order": "none"}, "notes_on_the_results": {"notes": ["The power factor isn't converged with the carriers' mesh of wavevectors.", "At their thermal speed the carriers would travel less than 0.5 nm between collisions, so transport in bands, which the calculation assumes, doesn't hold.", "The holes lie in one valley at Γ. The band nearest the gap holds 91% of the holes, and the next bands hold the rest.", "The permittivities are PBEsol's, with its gap widened by 1.57 eV, as much as HSE06 widens it between PBEsol's edges. 1/ε∞ − 1/ε₀, together with the polar phonons' energy, sets how strongly those of long wavelength scatter. At shorter wavelengths the scattering keeps more of PBEsol's own screening.", "The Seebeck coefficient and the power factor are from a model with these carriers alone, in which the conductivity is a power of the energy, fitted to the Boltzmann equation's solution. The power factor is the highest within the doping that the model covers, at about 3 × 10²⁰ per cm³. The model leaves out scattering by dopants, screening by their carriers, and phonon drag. In our tests on 19 samples of seven crystals, within the doping that it covers, the model gave 0.3 to 1.4 times the measured Seebeck coefficients, and typically 0.8 times. It gave 1.2 to 6 times four measured power factors. Whether a crystal with so wide a gap can be doped that far isn't calculated. With a third as many wavevectors the power factor is 53% higher, so it isn't converged and is probably too high.", "With PBEsol's own bands (conductivity mass 3.8 mₑ) and electronic permittivity (3.5), the mobility would be about the same. With a third as many wavevectors for the carriers, the mobility is 6% higher. That is for the mean. The coarser mesh gives 2.8 in the basal plane and 1.4 along c.", "The run's two meshes differ by a factor of over 1.5 in the power factor, which therefore isn't among the values.", "The holes are so heavy that they may be trapped as polarons and hop. Their mobility would then be far lower than the one calculated.", "The power factor comes out at 2.4 μW/(cm K²)."], "on_the_method": {"known_error": "It leaves out defects, dopants, polarons and two-phonon scattering, and our tests, in which ten mobilities came out 0.7 to 3.2 times those measured, had no carriers as slow as these."}}, "run_times": {"this_property": ["ABINIT, PBEsol search for band valleys with its ground state (12 atoms, bands with spin–orbit coupling): 74 min on 32 vCPUs (AMD EPYC).", "ABINIT, PBEsol DFPT electron–phonon coupling with its ground state and iterative Boltzmann mobilities (12 atoms, 3×3×3 q-mesh, k-meshes up to 12×12×12 near the band edge, bands with spin–orbit coupling): 12 h on 60 vCPUs (AMD EPYC)."]}}